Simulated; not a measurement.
{"formula": "SnF4", "space_group": "Cmmm", "property": "band gap", "method": {"name": "HSE06, without phonons or spin–orbit coupling, but for the values that name the coupling", "program": "dft"}, "notes": ["The change that spin–orbit coupling makes to the gap is from HSE06 made self-consistent with it.", "Coordinates of k are in the reciprocal axes of the conventional cell."], "structure": {"cell": {"a": 5.525, "b": 6.893, "c": 3.312}, "sites": [["Sn", "2a", 0, 0, 0], ["F", "4h", 0.2223, 0, 0.5], ["F", "4i", 0, 0.2752, 0]], "relaxed_in": "r²SCAN+rVV10", "starting_structure": "a calculated one from the Open Quantum Materials Database"}, "values": {"band_gap_eV": 5.76, "gap_type": "indirect, but nearly direct", "valence_top_at": "zone-boundary point k = (0, 1, 0.5)", "conduction_bottom_at": "Γ", "least_direct_gap_eV": 5.78, "least_direct_gap_at": "Γ", "band_gap_with_spin_orbit_eV": 5.77, "least_direct_gap_with_spin_orbit_eV": 5.79}, "ground_state": {"method": "r²SCAN+rVV10", "program": "dft", "energy_above_hull_meV_per_atom": 70, "band_gap_eV": 4.27, "band_gap_with_spin_orbit_eV": 4.28, "magnetic_order": "none"}, "notes_on_the_results": {"notes": ["The remaining notes are on the crystal's structure and ground state.", "The crystal lies 70 meV per atom above another structure of this formula, a measured one (COD 1528582) in space group I4/mmm."], "on_the_method": {"known_error": "In our tests on ten ionic halides to which it gave 4 to 6 eV, HSE06 was 1.1 to 2.6 eV narrower than the measured band gap."}}, "run_times": {"this_property": ["HSE06 single point with band energies (5 atoms, 90 k-points, bands at 5 k-points): 4 s on 16 vCPUs (AMD EPYC).", "HSE06 single point (5 atoms, 54 k-points): 4 s on 16 vCPUs (Intel Xeon).", "HSE06+SOC single point (5 atoms, 54 k-points): 10 s on 16 vCPUs (AMD EPYC).", "Together these used 4.8 vCPU-minutes."]}}